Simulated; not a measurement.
{"formula": "Na3Ba2SrAs2P", "space_group": "Amm2", "property": "effective masses", "method": {"name": "r²SCAN+rVV10 without spin–orbit coupling or phonons, as the bare bands' conductivity masses, averaged over each edge's carriers at 300 K", "program": "The DFT code and BoltzTraP2 26.3.1", "known_error": "In our tests against HSE06 with spin–orbit coupling, r²SCAN's mean masses were 8% off for the electrons of 12 semiconductors and 13% off for the holes of nine, which were mostly too light."}, "notes": ["A carrier's mass is the harmonic mean over directions.", "The distance to the next band is the least at one k-point, among the states within 0.1 eV of the edge.", "The remaining notes are on the crystal's structure and ground state.", "The gap in r²SCAN+rVV10 is typically 20 to 30% too narrow, by our tests."], "structure": {"cell": {"a": 4.671, "b": 13.651, "c": 7.976}, "sites": [["Na", "2a", 0, 0, 0], ["Na", "4d", 0, 0.1179, 0.3615], ["Ba", "4e", 0.5, 0.2055, 0.0332], ["Sr", "2b", 0.5, 0, 0.6463], ["As", "4d", 0, 0.1613, 0.7368], ["P", "2b", 0.5, 0, 0.2482]], "relaxed_in": "r²SCAN+rVV10", "starting_structure": "a calculated one from the Open Quantum Materials Database"}, "values": {"electron_mass_mₑ": 0.44, "electron_masses_by_direction_mₑ": {"along a": 0.25, "along b": 0.66, "along c": 0.8}, "electron_density_of_states_mass_mₑ": 0.44, "effective_density_of_conduction_states_at_300_K_per_cm3": 7.4e+18, "conduction_bottom_at": "Γ", "distance_to_the_next_conduction_band_eV": 0.21, "hole_mass_mₑ": 0.42, "hole_masses_by_direction_mₑ": {"along a": 0.18, "along c": 1.0, "along b": 1.5}, "hole_density_of_states_mass_mₑ": 0.6, "effective_density_of_valence_states_at_300_K_per_cm3": 1.2e+19, "valence_top_at": "Γ", "distance_to_the_next_valence_band_eV": 0.19}, "ground_state": {"method": "r²SCAN+rVV10", "program": "dft", "energy_above_hull_meV_per_atom": 9, "magnetic_order": "none"}, "run_times": {"this_property": ["r²SCAN+rVV10 single point with band energies (9 atoms, 45 k-points, bands at 48 k-points): 29 s on 4 vCPUs (Intel Xeon).", "r²SCAN+rVV10 single point with band energies, 5 runs (9 atoms, 45 k-points): from 6 s (bands at 158 k-points) to 9 s (bands at 320 k-points) on 16 vCPUs (AMD EPYC), summing to 38 s.", "BoltzTraP2, band interpolation and Boltzmann transport (9 atoms, 5 bands, 532 irreducible k-points): 15 s on 4 vCPUs (Intel Xeon).", "Together these used 13 vCPU-minutes."]}}